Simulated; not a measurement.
{"formula": "CsAgUS3", "space_group": "Cmcm", "property": "a calculation that gave no result", "of": {"calculation": "the Raman spectrum"}, "method": {"name": "the Raman spectrum, for the crystal as relaxed in r²SCAN+rVV10", "program": "dft"}, "notes": ["The remaining notes are on the crystal's structure and ground state.", "A partly filled 5f shell has several states in r²SCAN, and a calculation can end in one that is up to 0.1 eV per atom above the lowest, with another gap and another ranking of the magnetic orders.", "The ground state's moments on uranium are the spins alone, without the orbital moments that spin–orbit coupling brings. The real moments on uranium, and their order, may be quite different, or they may vanish.", "r²SCAN puts the filled 5f levels of uranium too high and the empty ones too low, so the real gap may be much wider than r²SCAN's.", "The ground state's two gaps alone don't show whether spin–orbit coupling has inverted the bands.", "With spin–orbit coupling a gap in r²SCAN+rVV10 is usually too narrow, unless the bands are inverted, so it needn't be nearer the real one than the gap without.", "r²SCAN+rVV10 can choose the wrong magnetic order, or give one to a crystal that really has none."], "caution": "The crystal's structure or ground state is in some doubt; see the notes after the results.", "structure": {"cell": {"a": 4.098, "b": 15.137, "c": 10.534}, "sites": [["Cs", "4c", 0, 0.2593, 0.25], ["Ag", "4c", 0, 0.5461, 0.25], ["U", "4a", 0, 0, 0], ["S", "4c", 0, 0.9464, 0.25], ["S", "8f", 0, 0.3816, 0.5393]], "relaxed_in": "r²SCAN+rVV10", "starting_structure": "a measured one from the Crystallography Open Database"}, "ground_state": {"method": "r²SCAN+rVV10", "program": "dft", "energy_above_hull_meV_per_atom": 0, "magnetic_order": "ferromagnetic", "kind_of_order_is_decided_in_this_method": false}, "notes_on_the_results": {"notes": ["The electrons, or their response, did not reach self-consistency.", "The remaining notes are on the crystal's structure and ground state.", "The magnetic order is undecided, since the lowest states are too close to rank with confidence."]}, "run_times": {"this_calculation": ["r²SCAN+rVV10 finite-difference Γ-point phonons with their ground state, with its SCF unconverged, 2 runs (12 atoms, 120 k-points, spin-polarised): 2.6 to 5.3 min each on 16 vCPUs (AMD EPYC)."]}}